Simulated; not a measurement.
{"formula": "VS2Br2", "space_group": "P-1", "property": "altermagnetism and spin splitting", "method": {"name": "r²SCAN+rVV10", "program": "dft", "known_error": "Its classing of a given order agreed with a second analysis for all 137 antiferromagnets in our tests, so it is as sure as the calculated order and structure."}, "notes": ["These values belong to the calculated collinear order, which may well not be the real one, and another order would have others.", "The remaining notes are on the crystal's structure and ground state.", "Without a U, the gap in r²SCAN+rVV10 of a compound with moments on an open d shell can be several times too narrow.", "r²SCAN+rVV10 can choose the wrong magnetic order, or give one to a crystal that really has none."], "structure": {"cell": {"a": 6.498, "b": 6.508, "c": 7.081, "alpha": 88.58, "beta": 112.66, "gamma": 120.31}, "sites": [["V", "2i", 0.1347, 0.3681, 0.0013], ["S", "2i", 0.1455, 0.5602, 0.297], ["S", "2i", 0.2012, 0.7363, 0.883], ["Br", "2i", 0.2397, 0.0829, 0.2343], ["Br", "2i", 0.3453, 0.3282, 0.7662]], "relaxed_in": "r²SCAN+rVV10", "starting_structure": "a calculated one, made by putting other elements into a structure from the Materials Project or the Crystallography Open Database and relaxing it with the learned potential PET-OMat"}, "values": {"is_altermagnet": false, "largest_spin_moment_within_a_sphere_μB": 1.07}, "ground_state": {"method": "r²SCAN+rVV10", "program": "dft", "energy_above_hull_meV_per_atom": 26, "magnetic_order": "antiferromagnetic"}, "notes_on_the_results": {"notes": ["In the calculated order, spins are opposed in all of the V–V pairs at 3.00 Å and in all at 4.16 Å. The real crystal's pattern can be another.", "It isn't an altermagnet, since an inversion takes one spin's atoms to the other's, which makes the two spins' bands the same at every k-point. None of the orders that were searched is one."]}}